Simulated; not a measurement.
{"formula": "LaAg", "space_group": "Pm-3m", "property": "the elastic constants, and the bulk, shear and Young's moduli", "method": {"name": "small strains, starting from the crystal as relaxed in LDA", "program": "our DFT code", "run_in": "LDA", "as_run": ["Our DFT code strained the relaxed crystal, in LDA."], "in_general": "The cell is strained slightly along each independent direction, its atoms are relaxed, and the elastic constants are read from the stresses, in the ground state's own method and magnetic order. The moduli are Hill's means for a dense polycrystal at 0 K. They say how a perfect crystal gives at first, and nothing of when it yields or breaks. Our DFT code, VASP or ABINIT gives the forces and stresses, and our own scripts fit the constants to them. Outside our DFT code they also relax the atoms, and they correct VASP's stress for its cutoff."}, "notes": ["Our DFT code strained the relaxed crystal, in LDA."], "caution": "Some of these results are doubtful; see the notes after them.", "values": {"bulk_modulus_in_GPa": 65, "shear_modulus_in_GPa": 14, "Young's_modulus_in_GPa": 39}, "structure": {"cell": {"a": 3.706}, "sites": [["La", "1a", 0, 0, 0], ["Ag", "1b", 0.5, 0.5, 0.5]], "relaxed_in": "LDA", "starting_structure": "a calculated one from the Materials Project"}, "notes_on_the_results": {"notes": ["Elastic constants in GPa (atoms relaxed under strains of about 2%): C₁₁ = 73.0, C₁₂ = 60.7, C₄₄ = 24.4.", "A polycrystal, by Hill's mean: bulk modulus 64.8 GPa, shear modulus 14.1 GPa, Young's modulus 39.5 GPa, Poisson's ratio 0.40. The crystal is so anisotropic that the mean is only a rough guide, since Reuss's and Voigt's bounds put the shear modulus between 11.1 and 17.1 GPa."]}, "run_times": {"this_calculation": ["Our DFT code, LDA relaxation in a fixed cell for the elastic constants, 2 runs (2 atoms, 22×22×22 k-mesh, 1 step): 4 to 6 s each on 16 vCPUs (AMD EPYC)."]}}